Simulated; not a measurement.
{"step": "HCOOH* → HCO* + OH*", "covered_by": "PF3*, 3 in the cell, or 2.9 a nm²", "face": "Ir(111)", "about": "Part of a network of reactions for the thermal atomic layer deposition of Ir on itself. The slab was cut from the crystal at rev-vdW-DF2's lattice (a = 3.859 Å), and is 11.1 Å thick, with its lowest 67% of atoms held. In rev-vdW-DF2's tests of this slab with Cl, CO and an adatom, a finer k-mesh than the energies' moved an energy of adsorption by up to 0.02 eV (1.0%), a wider cell (where the site was the same) by 0.05 eV (2.3%), and more held layers by 0.06 eV (2.9%), where the percentages are of those energies' mean size.", "method": "Plane-wave PAW DFT in our DFT code. rev-vdW-DF2 made the structures and vibrations, from starts that learned potentials proposed, and r²SCAN+rVV10, optB88-vdW and RPBE are single points on those structures. optB88-vdW is close kin to rev-vdW-DF2, so their agreement shows little. RPBE has no dispersion, so it binds large fragments too weakly, to the slab and to each other. A star marks what is adsorbed. Energies are electronic, with no zero-point energy unless they say so. PET-MAD ran with D3 dispersion. The slab is Ir96, with its lowest 64 atoms held, in a cell of 1.03 nm² by 27.5 Å, with a dipole correction. Its k-mesh is 2×2 shifted for structures and 3×3 shifted for energies, which are extrapolated from a Gaussian smearing of 0.2 eV. Each energy had a search for lower electronic states. rev-vdW-DF2's also tested for a magnet, and the other methods have spin only where it found one. In a bond or a structure the slab's atoms are marked (s) and the layer's (l), and z is from the slab's highest atom under the layer alone. Atoms count as bonded within 1.22 times the sum of their covalent radii plus 0.1 Å, and hollows of different stacking aren't told apart. Wavenumbers are with the slab held still, so by the reduced mass the stretch of a bond to one of its atoms is too low, by up to about half where that atom is much the lighter. The layer is held still too, so the stretch of a heavy atom's bond to one of its light atoms can be several times too low. The layer's copies are spectators, and whatever the equation names is added to them. Every structure has that same count, which stay whole on the slab but are arranged anew, and its energy is taken against the layer alone, as its own search arranged it, which needn't be the lowest way. What is added can squeeze the spectators into the rest of a small cell, which can cost more than on a wide face at this coverage. Only a metal atom that is added, bare or in a complex, may bond to spectators, and not if one of its ligands is their like. Any other bond to one counts as another species, and so as another step. Whether such a layer would form, or last at a process's temperature, isn't tested here. Each reactant and product is at its lowest found, in a cell of its own with the whole layer.", "the_layer_alone_in_rev-vdW-DF2": {"copies_by_their_bonds": {"P to 1 Ir": 3}}, "search": "The learned potential PET-MAD began 18 scans and 40 guesses with the bonds half made, tried tops in 64 further arrangements of the spectators, and refined the lowest. DFT tried 3 of its lowest paths, and a lower one may exist. Moves between sites, of the spectators too, are taken to be faster than the step.", "known_errors": ["Against 15 barriers of small molecules on Ru, Rh, Ir and NiAl, derived from measurements (three are those of functionals that match molecular beams, one of them RPBE), the mean absolute error was 0.41 eV (46% of the mean size) in rev-vdW-DF2, 0.50 (55%) in r²SCAN+rVV10, 0.35 (39%) in optB88-vdW and 0.16 (18%) in RPBE. On average rev-vdW-DF2 put the 7 from the gas 0.56 eV (77%) too low, the 5 splittings on the surface 0.29 eV (31%) too low and the 3 recombinations 0.28 eV (22%) too high. In rev-vdW-DF2, 29 differences between them of over 0.2 eV (0.87 on average) were 58% off, and 86% had the right sign. So rev-vdW-DF2 missed our pass mark (0.2 eV and 25%, with differences under 50% off and 85% right in sign). RPBE met it. Trends between faces are barely tested. No measured case had a halogen, a precursor or a large ligand, or was on Mo or a silicide.", "That check is of clean faces. Among spectators only two values were checked, water's binding among O on Ru and CO's barrier to burning among O on Rh (with 0.44 of a layer, against the measured 0.5), and the mean absolute error was 0.18 eV (20% of the mean size) in rev-vdW-DF2, 0.33 (37%) in r²SCAN+rVV10, 0.18 (21%) in optB88-vdW and 0.27 (30%) in RPBE. These are too few for a pass.", "A lower arrangement may exist. A fragment that is no step's reactant has seldom had such a start.", "Of 161 random states and tops on covered faces, a search twice as long from another seed found one lower by over 0.1 eV for 29 (18%), by 1.12 eV at most, and only a higher one for 25. It found one for 1 of the 2 that had none.", "In 14 random cases with no spin in the narrower cells, VASP's r²SCAN+rVV10 gave the saddles' heights over their two ends within 0.008 eV of this program's on average (1.0% of their mean size), and 0.04 eV at worst."], "outcome": "The top is a saddle that was converged on DFT's forces, with a negative curvature along its mode. DFT relaxations from its two sides gave the structures before and after it. Those could stop at 0.05 eV/Å, so either may be a shelf and no true minimum.", "top_above_the_reactants_eV": {"covered": {"rev-vdW-DF2": 0.44, "r²SCAN+rVV10": 0.36, "optB88-vdW": 0.45, "RPBE": 0.77, "range": "0.41 eV, 81% of their mean size (0.09 eV without RPBE)"}, "clean": {"rev-vdW-DF2": 0.39, "r²SCAN+rVV10": 0.32, "optB88-vdW": 0.39, "RPBE": 0.68}}, "top_above_the_free_molecule_eV": {"covered": {"rev-vdW-DF2": -0.31, "r²SCAN+rVV10": -0.6, "optB88-vdW": -0.37, "RPBE": 0.8, "range": "1.40 eV, 269% of their mean size (0.29 eV without RPBE)", "signs": "differ, but only by RPBE's"}, "clean": {"rev-vdW-DF2": -0.35, "r²SCAN+rVV10": -0.65, "optB88-vdW": -0.37, "RPBE": 0.62}}, "top_above_the_products_eV": {"covered": {"rev-vdW-DF2": 0.29, "r²SCAN+rVV10": 0.36, "optB88-vdW": 0.3, "RPBE": 0.28, "range": "0.08 eV, 26% of their mean size (0.07 eV without RPBE)"}, "clean": {"rev-vdW-DF2": 0.27, "r²SCAN+rVV10": 0.32, "optB88-vdW": 0.27, "RPBE": 0.3}}, "reaction_energy_eV": {"covered": {"rev-vdW-DF2": 0.15, "r²SCAN+rVV10": 0.0, "optB88-vdW": 0.15, "RPBE": 0.49, "range": "0.49 eV, 248% of their mean size (0.15 eV without RPBE)", "signs": "too near zero to tell"}, "clean": {"rev-vdW-DF2": 0.11, "r²SCAN+rVV10": 0.0, "optB88-vdW": 0.12, "RPBE": 0.38}}, "rise_of_the_top_from_the_clean_face_eV": {"rev-vdW-DF2": 0.04, "r²SCAN+rVV10": 0.04, "optB88-vdW": 0.0, "RPBE": 0.17, "range": "0.17 eV, of values near zero (0.04 eV without RPBE)", "signs": "too near zero to tell"}, "rates": {"about": "By transition-state theory, at kT/h over the highest in free energy of the top and the two sides, with no tunnelling, diffusion or count of equivalent paths. Where two fragments meet, a constant is per site, and is to be multiplied by both coverages. The adsorbate's atoms vibrate harmonically on a rigid slab, with imaginary modes and those under 50 cm⁻¹ raised to that, which understates the entropy of what is loosely bound. They leave out the layer's own vibrations and the entropy of its arrangements.", "°C": [200, 300, 400], "forward": {"rev-vdW-DF2_zero_point_change_to_the_top_eV": -0.04, "rev-vdW-DF2_prefactor_over_the_top_at_300_°C_per_s": "4.7e+11", "log10_rate_constant_per_s": {"rev-vdW-DF2": [7.4, 8.1, 8.7], "r²SCAN+rVV10": [8.3, 8.9, 9.3], "optB88-vdW": [7.3, 8.1, 8.6], "RPBE": [3.8, 5.2, 6.2], "range": [4.5, 3.7, 3.1], "range_without_RPBE": [1.0, 0.8, 0.7]}}, "backward": {"rev-vdW-DF2_zero_point_change_to_the_top_eV": 0.0, "rev-vdW-DF2_prefactor_over_the_top_at_300_°C_per_s": "3.0e+12", "log10_rate_constant_per_s": {"rev-vdW-DF2": [9.3, 9.9, 10.3], "r²SCAN+rVV10": [8.6, 9.3, 9.8], "optB88-vdW": [9.3, 9.9, 10.2], "RPBE": [9.4, 10.0, 10.3], "range": [0.8, 0.7, 0.5], "range_without_RPBE": [0.7, 0.6, 0.5]}}, "from_the_gas": {"about": "Of an ideal gas that is trapped at every collision, and then either leaves or takes this step, on 15 sites a nm². It assumes a free way to where the path begins, which may be a ready hole in the layer, so the real chance may be orders of magnitude lower.", "collisions_per_site_and_s_at_10_Pa": [12000.0, 11000.0, 10000.0], "log10_chance_per_collision_if_the_way_in_is_free": {"rev-vdW-DF2": [-1.8, -2.3, -2.6], "r²SCAN+rVV10": [0.0, -0.2, -0.6], "optB88-vdW": [-1.3, -1.8, -2.2], "RPBE": [-13.6, -12.0, -10.9], "range": [13.6, 11.8, 10.3], "range_without_RPBE": [1.8, 2.1, 2.0]}}}, "in_rev-vdW-DF2": {"apart": {"HCOOH*": "O to 1 Ir", "HCO*": "C to 1 Ir; O to 1 Ir", "OH*": "O to 2 Ir"}, "along_the_path": {"before": {"eV_against_the_top_on_the_structures_mesh": -0.13, "parting_C2–O4_Å": 1.53, "bonded": "O to 1 Ir (×2); C to 1 Ir"}, "top": {"eV_against_the_top_on_the_structures_mesh": 0.0, "parting_C2–O4_Å": 1.97, "bonded": "O to 1 Ir (×2); C to 1 Ir"}, "after": {"eV_against_the_top_on_the_structures_mesh": -0.13, "parting_C2–O4_Å": 2.64, "bonded": "O to 1 Ir (×2); C to 1 Ir"}}, "at_the_top": {"bonds_to_the_slab_Å": {"O1–Ir(s)": [2.12], "C2–Ir(s)": [2.04], "O4–Ir(s)": [2.06]}, "own_bonds_Å": {"O1–C2": 1.28, "C2–H3": 1.1, "O4–H5": 0.98}, "bader_charge_e": -0.58, "bader_charges_e": {"O1": -1.04, "C2": 0.74, "H3": 0.1, "O4": -0.92, "H5": 0.54}, "work_function_eV": {"the_layer_alone": 5.55, "with_it": 5.33}, "wavenumbers_cm-1": "241i 149 193 249 382 410 442 584 661 862 935 1177 1274 2953 3569", "to_the_nearest_spectators_Å": ["O1–P(l) 3.19", "H3–F(l) 3.56", "C2–P(l) 3.59"], "structure_Å": "O1 0.00 0.00 1.84; C2 -0.90 -0.91 1.75; H3 -1.16 -1.45 2.68; O4 -2.51 0.22 1.83; H5 -2.16 1.02 2.28; Ir(s) 0.26 0.57 -0.19; Ir(s) -1.13 -1.76 -0.08; Ir(s) -2.53 0.58 -0.19; P(l) 3.11 0.60 2.15; F(l) -4.04 -3.52 2.94; P(l) 0.30 -4.28 2.14"}}, "doubts": ["The barrier to getting through the layer from the gas has no estimate here, and may be what limits this step."], "run_times": ["a search for a fragment's layers with the learned potential PET-MAD (128 atoms): 2,328 s on 16 vCPUs (AMD EPYC).", "anneals by molecular dynamics, and relaxations with a learned potential, and not DFT (108 atoms): 124 s on one shared H100.", "relaxations with a learned potential, and not DFT (108 atoms): 2 s on one shared H100.", "rev-vdW-DF2 relaxation of a slab in our DFT code, 5 runs (108 atoms): 72 to 316 s each on 16 vCPUs (AMD EPYC, Intel Xeon).", "rev-vdW-DF2 single point on a slab in our DFT code, with a search for lower electronic states, 3 runs (108 to 113 atoms): 36 to 622 s each on 16 vCPUs (AMD EPYC).", "a search for a fragment's poses with the learned potential PET-MAD (101 atoms): 772 s on 16 vCPUs (AMD EPYC).", "a search for a step's saddles with the learned potential PET-MAD, 2 runs (101 to 113 atoms): 1,410 to 1,745 s each on 16 vCPUs (AMD EPYC, Intel Xeon).", "a search for a fragment's poses among spectators with the learned potential PET-MAD (113 atoms): 489 s on 16 vCPUs (AMD EPYC).", "rev-vdW-DF2 search for a saddle and its ends in our DFT code, with the learned potential PET-MAD choosing the steps (113 atoms): 1,046 s on 16 vCPUs (Intel Xeon).", "r²SCAN+rVV10 single point on a slab in our DFT code, with a search for lower electronic states, 2 runs (108 to 113 atoms): 253 to 408 s each on 16 vCPUs (AMD EPYC, Intel Xeon).", "optB88-vdW single point on a slab in our DFT code, with a search for lower electronic states, 2 runs (108 to 113 atoms): 64 to 221 s each on 16 vCPUs (AMD EPYC, Intel Xeon).", "RPBE single point on a slab in our DFT code, with a search for lower electronic states, 2 runs (108 to 113 atoms): 69 to 71 s each on 16 vCPUs (AMD EPYC).", "rev-vdW-DF2 force constants of an adsorbate by finite differences in our DFT code (113 atoms): 1,748 s on 16 vCPUs (Intel Xeon)."]}